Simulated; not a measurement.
{"formula": "NbN", "space_group": "P-6m2", "property": "dilute substitutional solute", "of": {"solute": "Cu"}, "method": {"name": "r²SCAN supercell, relaxed in a fixed cell and corrected for its strain", "program": "dft", "known_error": "In pure non-magnetic metals, plain r²SCAN missed 22 measured heats of solution by 0.13 eV on average and up to 0.5, 32 changes of volume by 0.6 Å³ and up to 3.8, with transition metals' the worst, and 18 bindings with a vacancy by 0.07 eV and up to 0.2, and all three heats at saturation were 0.3 to 0.7 eV too high; no compound was checked."}, "notes": ["One atom of Cu took the place of one of Nb or N in a supercell of 64 atoms that repeats every 9.7 Å, and the atoms were relaxed in the fixed cell. Each of two unlike sites was calculated.", "No site between the atoms was calculated. Each relaxation kept its starting symmetry, so a lower form with less would have been missed. Zero-point motion and the entropy of vibrations are left out.", "The remaining notes are on the crystal's structure and ground state.", "A real form can lie above another if it is made at high pressure or temperature. DFT can also misrank two forms, as r²SCAN puts rutile above anatase, and hcp Co above bcc."], "structure": {"cell": {"a": 2.953, "c": 2.877}, "sites": [["Nb", "1a", 0, 0, 0], ["N", "1d", "1/3", "2/3", 0.5]], "relaxed_in": "r²SCAN", "starting_structure": "a calculated one from the Materials Project"}, "values": {"replaces": "Nb", "heat_of_solution_from_its_element_eV": 2.56, "chemical_potential_of_the_replaced_atom_for_that_heat_from_its_element_eV": -1.63, "heat_of_solution_at_saturation_eV": 2.56, "change_of_volume_Å3_per_solute_atom": -2.3}, "ground_state": {"method": "r²SCAN", "program": "dft", "energy_above_hull_meV_per_atom": 6, "magnetic_order": "none"}, "notes_on_the_results": {"notes": ["Its heat of solution on Nb is 2.56 eV, counted from fcc Cu (space group Fm-3m). That is for the growth of the host that favours the solute most, with a chemical potential, counted from the element at 0 K, of −1.63 eV for Nb, in equilibrium with N₂ gas at 1000 K and 1 bar. It would be 6.17 eV on N, in the growth that favours each. So those differences aren't site preferences. In a growth in which the host is poorest in Nb, the Cu prefers the site of Nb to that of N by 4.75 eV. In a growth in which the host is poorest in N, the Cu prefers the site of Nb to that of N by 2.47 eV. None of the compounds of Cu that were calculated would form first in that growth, so the heat at saturation is the same. The higher that is, the less dissolves.", "Relaxing moves the nearest atoms: 6 N by 0.10 Å outwards on average. By the cell's stress and the host's bulk modulus, each atom of Cu would shrink the crystal by 2.3 Å³, or 21% of a mean atom's volume. The Cu has next to no moment.", "The remaining notes are on the crystal's structure and ground state.", "The crystal lies 6 meV per atom above another structure of this formula, one built by analogy with a form of TaN, in space group P-62m."]}, "run_times": {"this_property": ["Choice of a supercell: 4 s on 16 vCPUs (AMD EPYC).", "r²SCAN single point, 3 runs (2 atoms, 6,912 k-points): 8 to 14 s each on 4 vCPUs (AMD EPYC), summing to 32 s.", "r²SCAN single point, 2 runs (64 atoms): 44 s (3×3×3 k-mesh, spin-polarised) and 88 s (6×6×6 k-mesh) on 16 vCPUs (AMD EPYC).", "r²SCAN single point, 2 runs (64 atoms, spin-polarised): 5 s (3×3×3 k-mesh) and 9 s (6×6×6 k-mesh) on one H100 GPU.", "r²SCAN relaxation in a fixed cell, 4 runs (64 atoms, 3×3×3 k-mesh): from 4 s (4 steps) to 5 s (8 steps) on one H100 GPU, summing to 18 s.", "r²SCAN relaxation in a fixed cell (64 atoms, 3×3×3 k-mesh, spin-polarised, 7 steps): 1.9 min on 16 vCPUs (AMD EPYC).", "Together these used 68 vCPU-minutes and 32 s of an H100.", "Its runs, timed or not, include those on the perfect crystal, but not any shared ones behind its elements' energies and its competing phases."]}}